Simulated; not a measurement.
{"formula": "La8Co3Pt", "space_group": "P1", "property": "magnetic moments under pressure", "method": {"name": "r²SCAN, from cells of slightly less and more volume with the shape and atoms relaxed, at 0 K", "program": "dft", "known_error": "In our tests of r²SCAN on three strongly magnetic metals, the net moment's fall with pressure was within 12% of the measured one in two of them, but three times too small in YFe₂, and in 29 crystals whose d ln m/d ln V was 1 or more, another meta-GGA found no magnetic order in half, and typically differed by a factor of two in the rest."}, "notes": ["The values leave out spin–orbit coupling.", "The remaining notes are on the crystal's structure and ground state.", "r²SCAN puts the magnetic metals Cr, Fe and Co too low in energy beside many of their compounds, so one that has been made can seem unstable, most of all where that element is among its competing phases."], "caution": "The crystal's structure or ground state is in some doubt; see the notes after the results.", "structure": {"cell": {"a": 6.514, "b": 7.158, "c": 8.041, "alpha": 70.18, "beta": 77.91, "gamma": 79.39}, "sites": [["La", "1a", 0, 0, 0], ["La", "1a", 0.0213, 0.8468, 0.4805], ["La", "1a", 0.097, 0.3185, 0.5008], ["La", "1a", 0.4427, 0.1901, 0.1652], ["La", "1a", 0.4535, 0.6948, 0.7644], ["La", "1a", 0.5836, 0.1432, 0.7219], ["La", "1a", 0.6093, 0.6594, 0.3258], ["La", "1a", 0.9318, 0.4913, 0.0087], ["Co", "1a", 0.4707, -0.0019, 0.492], ["Co", "1a", 0.5747, 0.8228, 1.0178], ["Co", "1a", 0.8157, 0.1236, 0.3289], ["Pt", "1a", 0.2276, 0.6363, 0.1713]], "relaxed_in": "r²SCAN", "starting_structure": "a calculated one from the Alexandria database"}, "values": {"log_moment_slope_with_log_volume": 3.73, "hydrostatic_bulk_modulus_GPa": 32.4}, "ground_state": {"method": "r²SCAN", "program": "dft", "energy_above_hull_meV_per_atom": 88, "magnetic_order": "antiferromagnetic", "kind_of_order_is_decided_in_this_method": false}, "notes_on_the_results": {"notes": ["With 2% less and more volume (steps of 0.02 in ln V), and the shape and atoms relaxed, in the same magnetic order, the pressure changes by +0.67 and −0.62 GPa, which is a bulk modulus of 32.4 GPa. Each 1% of volume changes a by 0.38%, b by 0.35% and c by 0.31%, and the angles too.", "The integral of the spin density's size, which is 0.11 μB per atom, changes by −8.40% when squeezed and by +6.53% when stretched, so d ln m/d ln V is 3.73.", "The remaining notes are on the crystal's structure and ground state.", "The magnetic order is undecided, since the lowest states are too close to rank with confidence. DFT often gives a metal weak moments that the real one lacks, so this one's may not be real."]}, "run_times": {"this_property": ["r²SCAN relaxation in a fixed cell, 10 runs (24 atoms, 144 k-points, spin-polarised): from 34 min (5 steps) to 2.3 h (11 steps) on 16 vCPUs, summing to 15 h.", "r²SCAN relaxation in a fixed cell (24 atoms, 144 k-points, spin-polarised, 9 steps): 3.6 h on 32 vCPUs (Intel Xeon).", "r²SCAN relaxation in a fixed cell, with its SCF unconverged (24 atoms, 144 k-points, spin-polarised): 38 min on 16 vCPUs (Intel Xeon).", "Together these used 359 vCPU-hours."]}}